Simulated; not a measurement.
{"formula": "CeYO2Se", "space_group": "Cm", "property": "refractive index and optical absorption", "method": {"name": "r²SCAN by independent particles, moved to HSE06's gap, without excitons, local fields, phonons or spin–orbit coupling", "program": "dft", "known_error": "We have no test on magnets, and in our tests on 54 other crystals with direct gaps over 1.2 eV, it missed the refractive index measured below the gap by 3% on average."}, "notes": ["Spin–orbit coupling, which is left out, splits a partly filled f shell, and may change the gap and this spectrum markedly.", "The onsets share the error of HSE06's gap. We have no test on such magnets, and in our tests on 44 magnetic insulators of 3d metals HSE06 missed the measured gap by 0.7 eV on average.", "Coordinates of k are in the reciprocal axes of the conventional cell.", "The remaining notes are on the crystal's structure and ground state.", "The crystal's structure is within 0.1 Å of space group Amm2.", "r²SCAN leaves the 4f electron of trivalent Ce at the Fermi level, which can make an insulator a metal. A partly filled 4f shell has several states in r²SCAN, and a calculation can end in one that is up to 0.1 eV per atom above the lowest.", "Beside the open 4f shell of trivalent Ce, Eu or Yb, the gap in r²SCAN usually opens at the 4f levels, and was 4 to 8 times too narrow in our tests on five oxides.", "r²SCAN can choose the wrong magnetic order, or give one to a crystal that really has none."], "caution": "Some of these results are doubtful; see the notes after them.", "structure": {"cell": {"a": 12.366, "b": 3.908, "c": 4.092, "beta": 90.12}, "sites": [["Ce", "2a", 0, 0, 0], ["Y", "2a", 0.3174, 0, 0.5025], ["O", "2a", 0.387, 0, 0.0033], ["O", "2a", 0.9059, 0, 0.5037], ["Se", "2a", 0.6344, 0, 0.5069]], "relaxed_in": "r²SCAN", "starting_structure": "a calculated one from the Alexandria database"}, "values": {"refractive_index_at_long_wavelengths": 2.06, "electronic_permittivity": 4.23, "refractive_index_at_589_nm": 2.1, "refractive_index_at_589_nm_by_polarisation": {"at 5° from a": 2.05, "nearly perpendicular to the ab plane": 2.12, "along b": 2.14}, "birefringence_at_long_wavelengths": 0.089, "birefringence_at_589_nm": 0.098, "abbe_number": 31, "onset_of_direct_absorption_at_1_per_μm_eV": 3.34, "onset_above_band_gap_eV": 0.3, "onset_of_direct_absorption_at_10_per_μm_eV": 5.46, "direct_absorption_at_589_nm_per_μm": 0, "efficiency_of_an_ideal_solar_cell_0.5_μm_thick_by_direct_absorption_percent": 1.9}, "ground_state": {"method": "r²SCAN", "program": "dft", "energy_above_hull_meV_per_atom": 0, "magnetic_order": "ferromagnetic", "kind_of_order_is_decided_in_this_method": false}, "notes_on_the_results": {"notes": ["Every transition is moved up by 2.54 eV, which makes the least direct gap 3.14 eV, as in HSE06. The band gap in HSE06 is 3.03 eV, and without phonons nothing is absorbed between the two.", "The transition across r²SCAN's least direct gap, at the zone-boundary point k = (1, 0, 0), is forbidden or nearly so: its Kane energy 2|p|²/m is under 0.01 eV. The first transition at that point whose mean Kane energy is 1 eV or more lies 2.81 eV higher.", "Some polarisation reaches 1 per μm at 3.31 eV, and at 3.58 eV all of them do, a spread of 0.27 eV. The first polarisation lies nearly perpendicular to the ab plane and the last at 11° from a, 83° apart.", "Up to 10 eV, the mean ε₂, smoothed by 0.1 eV, has peaks of 0.36 at 3.6 eV, 0.23 at 4.3 eV, 5.2 at 7.3 eV and 6.8 at 8.4 eV.", "Sunlight (AM1.5G) offers 1.7 mA/cm² above the band gap of 3.03 eV, of which a film 500 nm thick on a mirror, with no reflection at its front, absorbs 0.8 by direct transitions. With only the radiative loss of a perfect absorber with that gap, a film's efficiency would be 1.9%. That is as uncertain as the absorption near the edge.", "The shift exceeds the gap that it corrects, so the strength of the absorption near the edge is uncertain. Where that absorption is strong, the index is uncertain too, even at long wavelengths. In a magnet one shift for all transitions is crude, and those within an ion's own shell, which colour many such crystals, are missing. r²SCAN misplaces the f levels of Ce, so the transitions from or to them are unreliable.", "The remaining notes are on the crystal's structure and ground state.", "The crystal's relaxation began in space group I4mm with 5 atoms in the primitive cell, and didn't keep that symmetry.", "The magnetic order is undecided, since the lowest states are too close to rank with confidence.", "The gap depends on the order: in r²SCAN and on the same k-points, another state, with opposed spins and no net moment, has a gap that is 0.06 eV wider."]}, "run_times": {"this_property": ["HSE06 single point with band energies (5 atoms, 72 k-points, bands at 5 k-points, spin-polarised): 6.6 min on 16 vCPUs (Intel Xeon).", "r²SCAN single point with independent-particle optics (5 atoms, 405 k-points, 37 empty bands, k·p interpolation between the k-points, spin-polarised): 6.4 min on 16 vCPUs (Intel Xeon).", "r²SCAN single point with independent-particle optics (5 atoms, 405 k-points, 1 k-point for the optics, 25 empty bands, spin-polarised): 12 min on 4 vCPUs (Intel Xeon).", "Together these used 4.3 vCPU-hours."]}}